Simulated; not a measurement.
{"formula": "MnPdTiSe4", "space_group": "Cm", "property": "lattice thermal conductivity", "of": {"temperature_K": 600}, "method": {"name": "the phonons' Boltzmann equation with three-phonon, four-phonon and isotope scattering but none by electrons or spins, and wave-like tunnelling between branches, on forces from r²SCAN", "program": "The DFT code, phono3py 4.13 and FourPhonon 1.3, with our own scripts for the force constants", "known_error": "In our tests near 300 K, some in PBEsol, crystals that were too anharmonic for this method or had imaginary modes came out at 0.3 to 4 times the measured value."}, "notes": ["The crystal is taken as perfectly ordered, and any mixing of its elements on one kind of site, as in a solid solution, would usually lower the conductivity, and greatly if their masses differ widely.", "An element's sites are numbered in the order in which the structure lists them.", "The supercells' electrons are smeared by 0.2 eV, which weakens any anomaly that comes from the Fermi surface.", "Wavevectors q are in the reciprocal axes of the conventional cell.", "The remaining notes are on the crystal's structure and ground state.", "Without a U, r²SCAN can turn an insulating sulfide or selenide with moments into a metal, as r²SCAN did GaV₄S₈ in our tests, though most such metals had no gap in HSE06 either.", "r²SCAN can give a metal moments that are too large, or that the real one lacks, and can choose the wrong order."], "caution": "Some of these results are doubtful; see the notes after them.", "values": {"conductivity_W_per_m_K": null}, "structure": {"cell": {"a": 13.586, "b": 3.652, "c": 6.368, "beta": 116.58}, "sites": [["Mn", "2a", 0, 0, 0], ["Pd", "2a", 0.249, 0, 0.2982], ["Ti", "2a", 0.7408, 0, 0.6876], ["Se", "2a", 0.1069, 0, 0.4636], ["Se", "2a", 0.3529, 0, 0.0149], ["Se", "2a", 0.628, 0, 0.9711], ["Se", "2a", 0.882, 0, 0.5544]], "relaxed_in": "r²SCAN", "starting_structure": "a calculated one from the Open Quantum Materials Database"}, "ground_state": {"method": "r²SCAN", "program": "dft", "energy_above_hull_meV_per_atom": 88, "magnetic_order": "ferrimagnetic"}, "notes_on_the_results": {"notes": ["The conductivity isn't settled, since in displacements as large as thermal motion's at 600 K the cubic forces are 31.5% of the harmonic ones, and we trust force constants of the lattice at rest only up to 30%. The fitted force constants give no imaginary phonon.", "Its phonons' widths are on average 10.6% of their frequencies, where we trust this perturbation theory only up to 8%. The solution itself came to 0.64 W/(m K), as a mean over directions. That and the figures below may be far off, and count as no values. In our tests, crystals that were too anharmonic mostly came out at 0.4 to 0.9 times their measured conductivities, but CuI at 4 times. The force constants were fitted to the forces in 206 randomly displaced supercells, without the long-range forces of Born charges, which need a gap.", "By direction, the solution came to 0.55 W/(m K) along a, 0.81 along b and 0.49 along c, and its principal values are 0.47, 0.64 and 0.81. The lowest lies 19° from c.", "The forces are those of the ferrimagnetic state that was calculated, at 0 K. Heat that the spins carry is left out, and so is their scattering of phonons. That scattering would lower the lattice's part, above all where the spins are disordered. In r²SCAN the crystal has no gap, or one of under 0.1 eV. Heat that electrons carry, which is most of a good metal's, is left out, and so is their scattering of phonons. In our test, InAs, InSb and black phosphorus, whose calculated gaps are under 0.1 eV, came within 13% of their measured conductivities. Cu, TiC and θ-TaN came within 15% of the lattice's part in published calculations that have that scattering, but W was 4 times as high. Al was about 2 to 3.5 times as high as published even without it. TiN, HfN, TaC and NbC, which were checked for their high values, were 4 to 9 times as high as published lattice parts.", "The heat capacity is 2.03 MJ/(m³ K). In displacements as large as classical thermal motion's, the cubic forces are 32% of the harmonic ones. The strongest bonds set that figure, which says little of a loosely held atom. Over all the modes, most of which carry little heat, the phonons' widths are on average 10.6% of their frequencies. Four-phonon collisions make 17% of the scattering of those that carry the heat.", "Half of the heat is carried by phonons below 43 cm⁻¹, and nine tenths below 128, in a spectrum that reaches 299 and whose widest gap runs from 261 to 277. Half is carried by free paths of over 3.2 nm, in modes that hold 1.2% of the heat capacity. Half is carried by phonons that are faster than 1.8 km/s, and half by those that live longer than 1.6 ps. These medians follow whichever modes still carry the heat, so more scattering can raise them.", "By frequency, in steps of 20 cm⁻¹ from zero, the shares of the heat are 12, 34, 21, 9, 8, 4, 2, 2, 1 and 1%, with 4% above 200. By branch, counted from the lowest at each wavevector, the first 6 carry 15, 29, 29, 4, 4 and 4%, and the other 15 together 16%.", "These are the 8 modes with the largest shares of the heat on this mesh of 1,530 wavevectors, each with its number of equivalent wavevectors, its frequency, speed and lifetime, and their joint share: branch 3 at q = (1/5, 0, 0), ×2, 21 cm⁻¹, 3.7 km/s, 16 ps, 3.8%; branch 3 at q = (0, 0, 1/9), ×2, 27 cm⁻¹, 4.0 km/s, 12 ps, 3.5%; branch 3 at q = (0, 1/17, 0), ×2, 22 cm⁻¹, 4.0 km/s, 10 ps, 3.0%; branch 2 at q = (1/5, 1/17, 0), ×4, 17 cm⁻¹, 2.2 km/s, 15 ps, 2.2%; branch 2 at q = (0, 1/17, 1/9), ×4, 20 cm⁻¹, 2.3 km/s, 9.5 ps, 1.6%; branch 3 at q = (0, 1/17, 1/9), ×4, 32 cm⁻¹, 3.7 km/s, 3.5 ps, 1.4%; branch 3 at q = (1/5, 1/17, −1/9), ×4, 32 cm⁻¹, 3.6 km/s, 3.5 ps, 1.4%; branch 3 at q = (1/5, 1/17, 0), ×4, 27 cm⁻¹, 3.5 km/s, 3.9 ps, 1.4%. The modes nearest Γ also stand for the longer waves that the mesh misses, so their shares, and those of the lowest frequencies, depend on the mesh. The four-phonon rates are sampled at random, so the lifetime and share of a mode that is scattered mostly that way can be far off.", "It would be 14% higher without four-phonon scattering, the same with one isotope of each element, and 1% lower by relaxation times, which treat every collision as resisting the flow. Tunnelling between modes gives 38% of it, or 0.24 W/(m K), which is left out of the shares of the heat above. Our own correction for the longest sound waves, which phono3py's mesh samples poorly, gives 7% of the conductivity. In grains of 100 nm, whose walls scatter every phonon, it is 0.60 W/(m K), or 94% as much. That includes 0.24 W/(m K) of tunnelling, which was calculated again with the walls' scattering added to the modes' widths. Of the heat in those grains, tunnelling aside, half is carried below 45 cm⁻¹ and nine tenths below 137, and the lowest three branches carry 70%. With tunnelling, the conductivity within such a grain is 0.52 W/(m K) along a, 0.78 along b and 0.46 along c. Tunnelling isn't calculated again for the mean values without four-phonon scattering and with one isotope of each element, but is held at 0.24 W/(m K).", "By the fitted force constants, the lowest optical mode at Γ is 68 cm⁻¹, moving the atoms mostly along b, with 50% of its kinetic energy on Se (26% on Se4 and 14% on Se1) and 37% on Pd; and the lowest mode of the waves that double the cell, at the zone-boundary point q = (1, 0, 0), is 35 cm⁻¹, moving the atoms mostly along b, with 52% of its kinetic energy on Se (24% on Se4 and 12% on Se1) and 37% on Pd. Under 40 cm⁻¹ the fit can be off by tens of cm⁻¹, and can hide a weak instability. A mode can be low because its atoms are heavy, so these shares needn't show which atom is held most loosely.", "At 600 K its phonons are strongly damped. Heat then also shifts their frequencies, which is left out, and can change the value by a third or more.", "A separate calculation of its harmonic spectrum, by frozen waves, found no imaginary mode at its own wavevectors."]}, "run_times": {"this_property": ["Drawing of randomly displaced supercells: 2 s on 4 vCPUs (AMD EPYC).", "r²SCAN single point, 210 runs (spin-polarised): from 20 s (21 atoms, 36 k-points) to 2.0 min (35 atoms, 60 k-points) on 16 vCPUs, summing to 3.0 h.", "phono3py and FourPhonon, phonon Boltzmann transport with three-phonon scattering and randomly sampled four-phonon processes, after a fit of force constants to given forces (7 atoms, 1,530 three-phonon q-points): 6.1 min on 16 vCPUs (AMD EPYC).", "Together these used 49 vCPU-hours."]}}